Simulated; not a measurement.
{"formula": "Ba7Ca2Mn3Cr2O20", "space_group": "C2/m", "property": "refractive index and optical absorption", "method": {"name": "r²SCAN+U by independent particles, moved to HSE06's gap, without excitons, local fields, phonons or spin–orbit coupling", "program": "dft", "known_error": "We have no test on magnets, and in our tests on 54 other crystals with direct gaps over 1.2 eV, it missed the refractive index measured below the gap by 3% on average."}, "notes": ["The onsets share the error of HSE06's gap. In our tests on 44 magnetic insulators of 3d metals, HSE06 missed the measured gap, mostly an edge of absorption, by 0.7 eV on average, and was usually too wide.", "The remaining notes are on the crystal's structure and ground state.", "In our tests on oxides, the gap in r²SCAN with a U missed measured ones by 0.5 eV on average, and was about as often too wide as too narrow.", "r²SCAN+U can choose the wrong magnetic order, or give one to a crystal that really has none.", "With a U, an order of the d orbitals can distort a crystal far more than it really does."], "caution": "Some of these results are doubtful; see the notes after them.", "values": {"refractive_index_at_long_wavelengths": 2.03, "electronic_permittivity": 4.11, "refractive_index_at_589_nm": 2.1, "refractive_index_at_589_nm_by_polarisation": {"at 4° from a": 2.05, "along b": 2.07, "nearly perpendicular to the ab plane": 2.16}, "birefringence_at_long_wavelengths": 0.094, "birefringence_at_589_nm": 0.114, "abbe_number": null, "onset_of_direct_absorption_at_1_per_μm_eV": 2.3, "onset_above_band_gap_eV": 0.07, "onset_of_direct_absorption_at_10_per_μm_eV": 4.84, "direct_absorption_at_589_nm_per_μm": 0, "efficiency_of_an_ideal_solar_cell_0.5_μm_thick_by_direct_absorption_percent": 7.1}, "structure": {"cell": {"a": 10.091, "b": 5.83, "c": 17.488, "beta": 101.14}, "sites": [["Ba", "2a", 0, 0, 0], ["Ba", "4i", 0.1456, 0, 0.437], ["Ba", "4i", 0.2271, 0, 0.6801], ["Ba", "4i", 0.388, 0, 0.1652], ["Ca", "4i", 0.0739, 0, 0.2235], ["Mn", "2d", 0, 0.5, 0.5], ["Mn", "4i", 0.4508, 0, 0.3529], ["Cr", "4i", 0.303, 0, 0.909], ["O", "4i", 0.1317, 0, 0.8743], ["O", "4i", 0.278, 0, 0.293], ["O", "4i", 0.3289, 0, 0.0059], ["O", "4i", 0.3769, 0, 0.5698], ["O", "8j", 0.0072, 0.2708, 0.293], ["O", "8j", 0.0966, 0.2804, 0.5698], ["O", "8j", 0.1289, 0.2649, 0.1271]], "relaxed_in": "r²SCAN+U (U = 1.7 eV on Mn and 1 eV on Cr)", "starting_structure": "a calculated one from the Materials Project"}, "ground_state": {"method": "r²SCAN+U", "program": "dft", "energy_above_hull_meV_per_atom": 0, "magnetic_order": "antiferromagnetic"}, "notes_on_the_results": {"notes": ["Every transition is moved up by 1.59 eV, which makes the least direct gap 2.23 eV, as in HSE06. That is also its band gap.", "The transition across r²SCAN+U's least direct gap is forbidden or nearly so: its Kane energy 2|p|²/m is under 0.01 eV. No transition at that point up to 3.0 eV higher has a mean Kane energy of 1 eV.", "Some polarisation reaches 1 per μm at 2.27 eV, but from 2.56 to 2.88 eV none does, and only at 3.09 eV do they all. The first polarisation lies along b and the last at 22° from a, 90° apart. In between, the strongest absorption falls back to 0.02 per μm, at 2.60 eV.", "Up to 9 eV, the mean ε₂, smoothed, has 5 peaks, of which the lowest in energy and the most prominent are 0.35 at 3.1 eV, 2.9 at 5.2 eV, 3.4 at 5.9 eV and 5.5 at 7.1 eV.", "The mean index rises by 0.0167 from 656 to 486 nm, for an Abbe number of 65.8, which doesn't count, since the crystal absorbs at or near those wavelengths.", "Sunlight (AM1.5G) offers 10.1 mA/cm² above the band gap of 2.23 eV, of which a film 500 nm thick on a mirror, with no reflection at its front, absorbs 4.1. With only the radiative loss of a perfect absorber with that gap, a film's efficiency would be 7.1%. That is as uncertain as the absorption near the edge.", "The shift exceeds the gap that it corrects, so the strength of the absorption near the edge is uncertain. Where that absorption is strong, the index is uncertain too, even at long wavelengths. In a magnet one shift for all transitions is crude, and those within an ion's own shell, which colour many such crystals, are missing.", "A weaker band lies below the main absorption, and the onset at 1 per μm may be either's.", "The remaining notes are on the crystal's structure and ground state.", "The crystal's relaxation began in space group R-3m with 34 atoms in the primitive cell, and didn't keep that symmetry."]}, "run_times": {"this_property": ["HSE06 single point with band energies (68 atoms, 6 k-points, bands at 1 k-point, spin-polarised): 97 s on 32 vCPUs (AMD EPYC).", "r²SCAN+U single point with independent-particle optics (68 atoms, 49 k-points, 350 empty bands, spin-polarised): 71 min on 32 vCPUs (AMD EPYC).", "r²SCAN+U single point with independent-particle optics (68 atoms, 49 k-points, 1 k-point for the optics, 227 empty bands, spin-polarised): 7.3 min on 16 vCPUs (AMD EPYC).", "Together these used 41 vCPU-hours."]}}